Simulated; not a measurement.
{"formula": "K3NpMo2O10", "space_group": "P-1", "property": "magnetic ground state among collinear orders", "method": {"name": "r²SCAN", "program": "dft", "known_error": "On compounds of Ce, Yb and the actinides in our tests, it told rightly whether a magnet has a net moment or is an antiferromagnet in 29 of 41, and gave moments to 30 of 43 that have no magnetic order."}, "notes": ["The moments are spins alone, and a site's is that within a sphere whose radius is about 0.4 of its atom's shortest bond.", "A label such as O2 counts that element's sites, in the structure's order.", "The values with spin–orbit coupling rest on a further run, with no atom moved and the spins started along c. All the others leave it out.", "A partly filled 5f shell has several states in r²SCAN, and a calculation can end in one that is up to 0.1 eV per atom above the lowest, with another gap and another ranking of the magnetic orders.", "The moments on neptunium are the spins alone, without the orbital moment, which opposes the spin and is usually as large or larger. The real moments on neptunium, and their order, may be quite different, or they may vanish.", "r²SCAN puts the filled 5f levels of neptunium too high and the empty ones too low, so the real gap may be much wider than r²SCAN's, as it was by 1.5 to 2 eV in our tests of three dioxides.", "With spin–orbit coupling a gap in r²SCAN is usually too narrow, so it needn't be nearer the real one than the gap without."], "caution": "Some of these results are doubtful; see the notes after them.", "structure": {"cell": {"a": 7.391, "b": 7.904, "c": 10.303, "alpha": 91.33, "beta": 94.51, "gamma": 109.41}, "sites": [["K", "2i", 0.212, 0.3409, 0.2311], ["K", "2i", 0.268, 0.6218, 0.5954], ["K", "2i", 0.2809, 0.1178, 0.9299], ["Np", "2i", 0.1421, 0.797, 0.2614], ["Mo", "2i", 0.2505, 0.6108, 0.938], ["Mo", "2i", 0.3025, 0.1284, 0.5738], ["O", "2i", 0.0863, 0.383, 0.923], ["O", "2i", 0.0983, 0.5864, 0.3465], ["O", "2i", 0.1725, 0.1927, 0.6936], ["O", "2i", 0.1651, 0.7572, 0.846], ["O", "2i", 0.167, 0.9219, 0.4888], ["O", "2i", 0.1728, 1.0008, 0.171], ["O", "2i", 0.3187, 0.6933, 0.1041], ["O", "2i", 0.3664, 0.2993, 0.4643], ["O", "2i", 0.4615, 0.6143, 0.8717], ["O", "2i", 0.4855, 0.8951, 0.3479]], "relaxed_in": "r²SCAN", "starting_structure": "a calculated one from the Materials Project"}, "values": {"magnetic_order": "antiferromagnetic", "kind_of_order_is_decided_in_this_method": false, "net_moment_μB_per_formula_unit": 0.0, "site_moments_μB": {"Np": [1.56, -1.56], "O2": [0.08, -0.08], "O6": [0.08, -0.08]}, "with_spin_orbit": {"sizes_of_spin_moments_μB": {"Np": 1.45}}, "without_it_on_the_same_k_points": {"sizes_of_spin_moments_μB": {"Np": 1.56}}, "list_of_orders": [{"order": "the ground state's order (spins opposed in all of the Np–Np pairs at 6.65 Å, all at 6.78 Å, all at 6.81 Å and all at 6.84 Å)", "energy_meV_per_magnetic_atom": -3.6}, {"order": "spins opposed in all of the Np–Np pairs at 6.65 Å, all at 6.78 Å, all at 6.81 Å and none at 6.84 Å", "energy_meV_per_magnetic_atom": -3.6}, {"order": "spins opposed in all of the Np–Np pairs at 6.65 Å, all at 6.78 Å, none at 6.81 Å and all at 6.84 Å", "energy_meV_per_magnetic_atom": -3.5}, {"order": "spins opposed in all of the Np–Np pairs at 6.65 Å, none at 6.78 Å, all at 6.81 Å and all at 6.84 Å", "energy_meV_per_magnetic_atom": -3.5}, {"order": "parallel spins", "energy_meV_per_magnetic_atom": 0}]}, "ground_state": {"method": "r²SCAN", "program": "dft", "energy_above_hull_meV_per_atom": 0}, "notes_on_the_results": {"notes": ["By their coarse meshes of k-points, the list's energies can be several meV off.", "The magnetic order is undecided, since the lowest states are too close to rank with confidence. One of them has a net moment of 2.0 μB per formula unit, and the values are for another. Spins are opposed in all of the Np–Np pairs at 6.65 Å and in all at 6.78 Å. The spins form alternating (001) layers, 4.9 to 5.4 Å apart.", "This is the lowest state found from 17 collinear starts. The list's distances and energies, per Np, are from rougher runs with fewer k-points, on the structure relaxed from parallel spins. With the full k-points, and relaxed only where that promised a gain, this state lies 0.5 meV per Np below parallel spins. The list leaves out further states, from −3.5 up."]}}